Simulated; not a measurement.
{"formula": "Cu3NiO(PO4)2", "space_group": "P2_1/c", "property": "pair of antisites", "of": {"defect": "Cu and Ni on each other's sites", "charge": 0}, "method": {"name": "r²SCAN+U (U = 2.4 eV on Ni) supercell, relaxed in a fixed cell", "program": "dft", "known_error": "It wasn't checked against measurement; in our tests larger cells changed it by up to 0.52 eV, and may change it by more where the two atoms aren't neighbours or leave their sites."}, "notes": ["Two nearby atoms of unlike elements, from among Cu and Ni, were exchanged in an antiferromagnetic supercell of 120 atoms that repeats every 9.8 Å, and all atoms were relaxed in the fixed cell.", "Only the neutral defect was calculated, though in a crystal with a gap a charged one may cost less.", "An element's sites are numbered in the order in which the structure lists them.", "The remaining notes are on the crystal's structure and ground state.", "r²SCAN binds monovalent Cu in oxides too weakly against divalent Cu and the metal, by about 0.1 eV for each Cu atom in our test against measurement. So it makes Cu₂O unstable against CuO and Cu, though the real one is stable.", "r²SCAN+U can choose the wrong magnetic order, or give one to a crystal that really has none."], "caution": "Some of these results are doubtful; see the notes after them.", "values": {"energy_to_exchange_two_nearby_atoms_eV": 0.55}, "structure": {"cell": {"a": 8.204, "b": 9.85, "c": 9.764, "beta": 126.4}, "sites": [["Cu", "4e", 0.0761, 0.0495, 0.4006], ["Cu", "4e", 0.2592, 0.1883, 0.2515], ["Cu", "4e", 0.4211, 0.6077, 0.876], ["Ni", "4e", 0.2684, 0.6456, 0.5018], ["P", "4e", 0.0323, 0.1573, 0.8638], ["P", "4e", 0.389, 0.5981, 0.2474], ["O", "4e", 0.0033, 0.7527, 0.2841], ["O", "4e", 0.1076, 0.0181, 0.8519], ["O", "4e", 0.1642, 0.5617, 0.1089], ["O", "4e", 0.1664, 0.636, 0.6548], ["O", "4e", 0.1792, 0.2354, 0.0291], ["O", "4e", 0.3201, 0.0618, 0.4212], ["O", "4e", 0.4146, 0.6784, 0.3943], ["O", "4e", 0.4499, 0.6911, 0.1551], ["O", "4e", 0.486, 0.5307, 0.6958]], "relaxed_in": "r²SCAN+U (U = 2.4 eV on Ni)", "starting_structure": "a calculated one from the Materials Project"}, "ground_state": {"method": "r²SCAN+U", "program": "dft", "energy_above_hull_meV_per_atom": 5, "magnetic_order": "antiferromagnetic"}, "notes_on_the_results": {"notes": ["The cheapest pair is Cu1–Ni (3.34 Å), whose exchange takes 0.55 eV.", "The mean distance to the atoms that were nearest to each site goes from 1.98 to 2.02 Å with Ni on Cu1's site (4 O) and from 2.08 to 2.10 Å with Cu on Ni's site (6 O, which end at 1.96 to 2.25 Å).", "The exchanged atoms' moments: Ni +1.7 μB, against −1.7 on its own site; Cu +0.7 μB, against +0.7 on its own site. Each is counted in a sphere whose size follows the atom's shortest bond, so part of a change can come from that. It has a net moment of 4.00 μB. The crystal's gap in r²SCAN+U is 1.16 eV, and the swap leaves 1.0 empty states in it, about 0.8 eV above the valence band.", "With a U, electrons can settle in several states. Those beside the swap weren't fully searched, and no start moved an electron between atoms, so a lower state may have been missed.", "A learned potential (PET-OMat) gave DFT its first guesses, and found no other low minimum by pushing the atoms around this pair, leaving aside any in which it goes back. Also relaxed: Cu3–Ni (3.10 Å), 0.07 eV higher; Cu3–Ni (3.29 Å), 0.13 eV higher; Cu2–Ni (3.51 Å), 0.30 eV higher; Cu2–Ni (3.52 Å), 0.31 eV higher.", "The remaining notes are on the crystal's structure and ground state.", "The crystal has moments on Cu, which has no U, and in our tests on such compounds the gap in r²SCAN+U was typically a third of HSE06's."]}, "run_times": {"this_property": ["The learned potential PET-OMat, relaxations of a supercell with an antisite pair (120 atoms, 5 defect positions): 1.9 min on 16 vCPUs (Intel Xeon).", "r²SCAN+U relaxation in a fixed cell, 8 runs (120 atoms, 4 k-points, spin-polarised): from 78 s to 1.9 min (both of those: 5 steps) on 16 vCPUs, summing to 13 min.", "r²SCAN+U single point, 15 runs (spin-polarised): from 22 s (60 atoms, 8 k-points) to 3.8 min (120 atoms, 18 k-points) on 16 vCPUs, summing to 23 min.", "Together these used 10 vCPU-hours.", "Its runs, timed or not, include those on the perfect crystal."]}}